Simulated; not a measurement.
{"molecule": "MgCl", "what": "The cross section and rate for the ionisation of magnesium monochloride by electrons, with its polarisability, in the gas", "formula": "ClMg", "about": "Each species is calculated as one molecule in vacuum, in its lowest form found. Molecules are chosen to fill series, and some have never been made.", "series": ["The ions of MCl, in the gas", "The ions of MgX, in the gas"], "method": {"structure": "The lowest form found of the neutral, a doublet, from starts that the learned potential OrbMol-v2 proposed. It was relaxed in ωB97X-D3(BJ), in PySCF.", "cross_section": "The binary-encounter-Bethe (BEB) model of Kim and Rudd (Phys. Rev. A 50, 3954), a formula with no fitted constant, on the binding and kinetic energies of Hartree–Fock orbitals from PySCF 2.15.1. Those are in def2-TZVP. The level with the largest share (96%) of the orbital that ωB97X-D3(BJ)'s ion lacks is moved to ωB97M-V's vertical ionisation energy, as is any that lies above that, and the others keep Hartree–Fock's energies, which are often too deep. The rates depend strongly on those levels, so they're rougher than the peak. It's the total over all the ions that a collision gives, but leaves out excitation followed by autoionisation. Orbitals of like energies are listed together. Atoms beyond Ne have that basis uncontracted, and SBKJC core potentials, after Huo and Kim (Chem. Phys. Lett. 319, 576). Ionisation from those cores is left out.", "on_G₀W₀'s_levels": "The same sum, on ωB97X-D3(BJ)'s orbitals in that basis, with their binding energies from PySCF's G₀W₀ (density-fitted, by analytic continuation), and with no level moved. Each estimates a band of the photoelectron spectrum, without spin–orbit coupling, though beyond about 20 eV a real band often breaks up into satellites. Levels that DFT puts deeper than 40 eV only keep DFT's energies, and are marked so. A level's make-up is Löwdin's, in the free atoms' orbitals. Each spin has levels of its own, which only roughly stand for the ion's multiplets.", "dipole_and_polarisability": "ωB97M-V without its VV10 term, in PySCF, with all electrons in x2c-TZVPPall and diffuse functions. The polarisability is the electronic part alone, from the dipole in small static fields."}, "checks_against_measurements": ["On 13 measured peak cross sections of main-group molecules (etchants, CO2 and halides of Si, Ga, Ge and Sn), BEB on Hartree–Fock's levels is off by a mean of 1.54 Å² (20.6%), and it misses the limits that were set beforehand (20% in values, 50% in their differences, and 85% of those with the right sign). Its mean signed error is -9.8%, and its largest is 3.71 Å². Its differences between related molecules are 38% off, and 10 of the 11 that are clearly not zero have the right sign. On those 13, BEB on G₀W₀'s levels is off by 22.7%, and misses the limits too. On 7 more (alcohols, oxides of nitrogen and C2H2), which are too few to judge, the two are off by 12.5% and 20.6%, or 16.1% and 19.5% with a rough value for SiMe4.", "The rates, and the cross sections away from the peak, aren't checked.", "On 240 measured photoelectron bands up to 20 eV, of 50 small closed-shell molecules with no metal (matched in order), G₀W₀ is off by a mean of 0.24 eV (1.6%) and at most 1.0 eV, which passes the limit of 3% that was set beforehand. On 58 measured first bands of closed shells, many with heavy atoms, G₀W₀ is off by a mean of 0.15 eV (1.3%) and at most 0.5 eV, which passes the limit of 3% that was set beforehand. Radicals' aren't checked.", "On 16 measured polarisabilities (of hydrides, halides, three metallocenes and OsO4), ωB97M-V is off by a mean of 0.31 Å³ (3.6%), which passes the limit of 6% that was set beforehand, as do its trends. It had no case like this one, so this counts as unchecked."], "vertical_ionisation_energy_eV": {"ωB97M-V": 7.69, "PBE0-D3(BJ)": 7.89, "r²SCAN-D4": 7.85, "B2GP-PLYP-D3(BJ)": 7.82, "CCSD(T)": 7.77}, "Hartree–Fock_orbitals_[binding_eV,kinetic_eV,electrons]": [[7.9, 6.1, 1, "moved to the ionisation energy"], [11.6, 21.5, 4], [12.6, 20.7, 1], [13.0, 20.2, 1], [27.8, 14.3, 2]], "BEB_cross_section_Å²": {"8 eV": 0.0825, "10 eV": 0.609, "12 eV": 1.14, "15 eV": 2.49, "20 eV": 4.23, "30 eV": 5.94, "50 eV": 6.81, "70 eV": 6.63, "100 eV": 6.03, "200 eV": 4.36, "500 eV": 2.38, "1000 eV": 1.4}, "its_peak": {"eV": 52, "Å²": 6.81}, "BEB_rate_coefficient_for_Maxwellian_electrons_m³_per_s": {"kT = 2 eV": {"value": 6.8e-16, "with_the_methods'_highest_and_lowest_ionisation_energies": [6e-16, 6.8e-16]}, "kT = 3 eV": {"value": 3.7e-15, "with_the_methods'_highest_and_lowest_ionisation_energies": [3.4e-15, 3.7e-15]}, "kT = 5 eV": {"value": 1.7e-14, "with_the_methods'_highest_and_lowest_ionisation_energies": [1.7e-14, 1.7e-14]}, "kT = 10 eV": {"value": 6.7e-14, "with_the_methods'_highest_and_lowest_ionisation_energies": [6.5e-14, 6.7e-14]}}, "on_G₀W₀'s_levels": {"G₀W₀_levels_[binding_eV,kinetic_eV,electrons,make-up]": [[8.0, 6.7, 1, "75% Mg 3s"], [11.1, 21.6, 4, "99% Cl 3p"], [12.0, 20.5, 1, "90% Cl 3p"], [12.4, 19.9, 1, "86% Cl 3p"], [23.6, 14.4, 2, "96% Cl 3s"]], "BEB_cross_section_Å²": {"8 eV": 0.00567, "10 eV": 0.475, "12 eV": 1.11, "15 eV": 2.6, "20 eV": 4.41, "30 eV": 6.27, "50 eV": 7.19, "70 eV": 7.0, "100 eV": 6.36, "200 eV": 4.58, "500 eV": 2.5, "1000 eV": 1.47}, "its_peak": {"eV": 52, "Å²": 7.2}, "BEB_rate_coefficient_for_Maxwellian_electrons_m³_per_s": {"kT = 2 eV": 6.1e-16, "kT = 3 eV": 3.6e-15, "kT = 5 eV": 1.8e-14, "kT = 10 eV": 6.9e-14}, "agreement": "Its first level, at 7.97 eV, is 4% above ωB97M-V's vertical ionisation energy. Its peak is 6% above that on Hartree–Fock's levels, and its rate at kT = 3 eV is 3% below theirs."}, "in_ωB97M-V": {"dipole_moment_D": 3.64, "mean_polarisability_Å³": 9.23}, "atoms_in_ωB97X-D3(BJ)_Å": "Mg 0.000 0.000 0.000; Cl 0.023 0.763 2.068", "run_times": ["ωB97X-D3(BJ) relaxations of a neutral species, with its vibrations, and its single points in four functionals and with spin–orbit coupling, and its ions at that structure, its Hartree–Fock orbitals and its dipole in small fields, in PySCF (2 atoms): 62 s on 4 vCPUs (AMD EPYC).", "ωB97X-D3(BJ) single points of a neutral and its cation, with the neutral's Hartree–Fock orbitals and G0W0 levels, in PySCF (2 atoms): 13 s on 4 vCPUs (AMD EPYC)."]}